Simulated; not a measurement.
{"formula": "Zr2TiAu", "space_group": "P4_2/mmc", "property": "electric field gradients and quadrupole couplings", "method": {"name": "r²SCAN", "program": "dft", "known_error": "These runs use the DFT code's usual PAW data, as the ground state did."}, "notes": ["The gradients are for atoms at rest. Vzz is the tensor's principal value of largest size. A coupling is the size of eQVzz/h, for the isotope's tabulated quadrupole moment Q (Stone, IAEA, INDC(NDS)-0833, 2021).", "Spin–orbit coupling is left out, which can move the gradients at and beside Au. In our tests it moved some heavy elements' by next to nothing, and Bi's in Bi₂Se₃ by over half.", "The gradients are those of the magnetic state, whose order, uneven filling of the orbitals or slight distortion can give a site a gradient or an asymmetry that the structure's symmetry forbids. Where it makes a site's atoms differ, the largest is given. An NQR line leaves out the hyperfine field of that order, which would split it.", "The remaining notes are on the crystal's structure and ground state.", "r²SCAN can give a metal moments that are too large, or that the real one lacks, and can choose the wrong order."], "caution": "Some of these results are doubtful; see the notes after them.", "structure": {"cell": {"a": 5.37, "c": 5.426}, "sites": [["Zr", "4j", 0.254, 0, 0], ["Ti", "2f", 0.5, 0.5, 0.25], ["Au", "2c", 0, 0.5, 0]], "relaxed_in": "r²SCAN", "starting_structure": "a calculated one from the Open Quantum Materials Database"}, "values": {"sites": {"Zr": {"Vzz_1e21_V_per_m2": 15.1, "asymmetry": 0.0, "isotope": "91Zr", "quadrupole_coupling_size_MHz": 64.3, "highest_NQR_line_MHz": 19.3}, "Ti": {"Vzz_1e21_V_per_m2": 0.23, "asymmetry": 0.0, "isotope": "49Ti", "quadrupole_coupling_size_MHz": 1.34, "highest_NQR_line_MHz": 0.288}, "Au": {"Vzz_1e21_V_per_m2": -3.5, "asymmetry": 0.76, "Vzz_axis": "along c", "isotope": "197Au", "quadrupole_coupling_size_MHz": 46.3, "highest_NQR_line_MHz": 25.3}}}, "ground_state": {"method": "r²SCAN", "program": "dft", "energy_above_hull_meV_per_atom": 44, "magnetic_order": "antiferromagnetic"}, "notes_on_the_results": {"notes": ["By Löwdin's projections in the DFT code, Au's d orbitals hold 9.46 electrons, and dxy + dx²−y² − (dxz + dyz)/2 − dz² is +0.01, with z along the axis of Vzz. These counts move charge from anions to cations, so they compare only between sites with like neighbours, and to about 0.03 electron. A positive imbalance makes Vzz more positive, but uneven p orbitals, which aren't counted, often outweigh it.", "The gradient at Au is less sure than the known error says. Those of linear gold(I) were 11 to 38% too small, and those of square-planar gold(III) up to 1.9 mm/s off, most of all where the measured one is near zero.", "At Zr and Ti, a coarser mesh of k-points may change the gradient by up to a quarter, or by 0.04 × 10²¹ V/m² where it is small."]}, "run_times": {"this_property": ["r²SCAN single point with electric field gradients (16 atoms, 588 k-points, spin-polarised): 51 s on 16 vCPUs (Intel Xeon).", "r²SCAN single point with electric field gradients on a coarser k-mesh as a check (16 atoms, 300 k-points, spin-polarised): 2.9 min on 4 vCPUs (Intel Xeon).", "r²SCAN single point (16 atoms, 384 k-points, spin-polarised): 30 s on 16 vCPUs (AMD EPYC).", "Together these used 33 vCPU-minutes."]}}